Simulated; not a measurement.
{"formula": "LiMo3O8", "space_group": "C2/m", "property": "magnetic ordering temperature, exchange couplings and magnons", "method": {"name": "r²SCAN+U (U = 2.7 eV on Mo) fit to collinear orders' energies, with a classical Monte Carlo", "program": "The DFT code and UppASD 6.0.2", "known_error": "On oxides and fluorides with a U it was mostly too low, and came within a quarter of the measured ordering temperature for 7 of 9 in our first test but only 1 of 11 in a second, where it gave 0.1 to 2 times the measured one, and it was far too high for a ferromagnetic iodide."}, "notes": ["These values belong to the calculated collinear order, which may well not be the real one, and another order would have others.", "The couplings are from the energies of collinear orders, with the relaxed crystal held. 10 runs were made, in cells of up to 24 atoms. The k-meshes have 30 to 40 points.", "They are fitted to E = −Σ J e·e over pairs of unit vectors, so a positive J favours parallel spins. There are 5 couplings, out to 8.7 Å, which take in those of longer bonds. The fit has no separate term for one bond within that reach, at 8.45 Å, so its coupling is either missing or taken in by others. They have as many terms as there are energies, so nothing tests the fit.", "The model leaves out anisotropy, which can hold a collinear order against a small gain.", "The Curie–Weiss temperature is much rougher than an ordering temperature, and can have the wrong sign where couplings compete.", "A coupling's neighbours are the number of such pairs that an atom of its first site has, on average.", "With the same couplings, quantum spins S would have mean-field and Curie–Weiss temperatures (S + 1)/S times as large as these classical ones.", "With a U the couplings and magnons may still be too strong. Classical spins order too low, which can hide that in the temperature.", "An element's sites are numbered as they come in the structure.", "The remaining notes are on the crystal's structure and ground state.", "The gap in r²SCAN+U may be too narrow, but a U on Mo or W can also open a gap in a crystal that is really a metal.", "r²SCAN+U can choose the wrong magnetic order, or give one to a crystal that really has none."], "caution": "Some of these results are doubtful; see the notes after them.", "values": {"neel_temperature_K": null, "mean_field_temperature_K": 25, "curie_weiss_temperature_K": -18, "model_keeps_the_order": false, "magnon_bandwidth_meV": null, "mean_spins_with_what_they_induce_μB": {"Mo1": 3.0}, "chief_couplings": [{"pair": "Mo1–Mo1", "distance_Å": 5.28, "neighbours": 4, "spins": "half opposed", "J_meV": 0.46}, {"pair": "Mo1–Mo1", "distance_Å": 5.82, "neighbours": 2, "spins": "opposed", "J_meV": -3.25}, {"pair": "Mo1–Mo1", "distance_Å": 6.44, "neighbours": 2, "spins": "opposed", "J_meV": -0.01}, {"pair": "Mo1–Mo1", "distance_Å": 8.2, "neighbours": 4, "spins": "half opposed", "J_meV": 0.0}, {"pair": "Mo1–Mo1", "distance_Å": 8.68, "neighbours": 4, "spins": "parallel", "J_meV": 0.0}]}, "structure": {"cell": {"a": 8.811, "b": 5.821, "c": 6.436, "beta": 92.13}, "sites": [["Li", "2a", 0, 0, 0], ["Mo", "2c", 0, 0, 0.5], ["Mo", "4i", 0.3535, 0, 0.2481], ["O", "4i", 0.2338, 0, 0.4618], ["O", "4i", 0.2428, 0, 0.0239], ["O", "8j", 0.0274, 0.2468, 0.7405]], "relaxed_in": "r²SCAN+U (U = 2.7 eV on Mo)", "starting_structure": "a calculated one from the Alexandria database"}, "ground_state": {"method": "r²SCAN+U", "program": "dft", "energy_above_hull_meV_per_atom": 30, "magnetic_order": "antiferromagnetic"}, "notes_on_the_results": {"notes": ["All of one atom's couplings add up to: Mo1 +6.50 meV. In such a sum each counts as positive where it favours this order. In the model, parallel spins lie 5.6 meV per spin above this order, with the structure held.", "Cooled in UppASD, the model ends in a spiral or canted state, 0.03 meV per spin below this order. That gain is 0.9% of the cooled state's energy. In that state the Mo1–Mo1 pairs at 5.28 Å that are opposed in this order have a mean cosine of +0.18, and the Mo1–Mo1 pairs at 5.28 Å that are parallel in this order have a mean cosine of 0.00.", "In a classical Monte Carlo (UppASD) the cooled state orders at 2.3 K, against 25 K in mean field. Since that state isn't the collinear order that was calculated, only the mean-field figure, which is nearly the same for both, is given as a value. In two directions or three the order has next to no stiffness against a slow twist, since its couplings are weak there, or cancel. The Monte Carlo's figure then rests on what little holds the order together, and on the shape of the sample that was simulated, so it isn't given as a value. Whether and where the real crystal orders would also depend on quantum fluctuations and on the anisotropy, which is left out.", "The remaining notes are on the crystal's structure and ground state.", "Learned potentials relaxed some other structures of this formula and put them higher, and DFT didn't calculate them, so one may still be lower."]}, "run_times": {"this_property": ["r²SCAN+U single point, 8 runs (24 atoms, spin-polarised): from 5 s to 12 s (both of those: 36 k-points) on 16 vCPUs, summing to 67 s.", "r²SCAN+U single point, 2 runs (24 atoms, 30 k-points, spin-polarised): 10 to 13 s each on 4 vCPUs (AMD EPYC).", "UppASD, classical Heisenberg Monte Carlo temperature scan with the model's ground state (2 spins and 16 couplings per cell, supercells of some thousands of spins): 2.4 min on 16 vCPUs (AMD EPYC).", "Together these used 57 vCPU-minutes."]}}